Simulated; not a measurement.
{"formula": "La2IrPt3As4", "space_group": "P-4m2", "property": "electric field gradients and quadrupole couplings", "method": {"name": "r²SCAN", "program": "dft", "known_error": "These runs use the DFT code's usual PAW data, as the ground state did."}, "notes": ["The gradients are for atoms at rest. Vzz is the tensor's principal value of largest size. A coupling is the size of eQVzz/h, for the isotope's tabulated quadrupole moment Q (Stone, IAEA, INDC(NDS)-0833, 2021). A site's number counts its element's sites in the structure's order.", "Spin–orbit coupling is left out, which can move the gradients at and beside Ir and Pt. In our tests it moved some heavy elements' by next to nothing, and Bi's in Bi₂Se₃ by over half.", "The gradients are those of the magnetic state, whose order, uneven filling of the orbitals or slight distortion can give a site a gradient or an asymmetry that the structure's symmetry forbids. Where it makes a site's atoms differ, the largest is given. An NQR line leaves out the hyperfine field of that order, which would split it.", "The gradient at Ir depends on how its open d shell is filled, which spin–orbit coupling, left out here, can change. In our tests on four salts of Fe with nearly degenerate d orbitals, the splittings were mostly 1.6 to 3 times too large."], "caution": "Some of these results are doubtful; see the notes after them.", "values": {"sites": {"La": {"Vzz_1e21_V_per_m2": -1.79, "asymmetry": 0.77, "isotope": "139La", "quadrupole_coupling_size_MHz": 8.91, "highest_NQR_line_MHz": 1.79}, "Ir": {"Vzz_1e21_V_per_m2": -19.3, "asymmetry": 0.0, "Vzz_axis": "along c", "isotope": "191Ir", "quadrupole_coupling_size_MHz": 381, "highest_NQR_line_MHz": 191}, "Pt1": {"Vzz_1e21_V_per_m2": null}, "Pt2": {"Vzz_1e21_V_per_m2": null}, "As1": {"Vzz_1e21_V_per_m2": -5.82, "asymmetry": 0.0, "isotope": "75As", "quadrupole_coupling_size_MHz": 43.8, "highest_NQR_line_MHz": 21.9}, "As2": {"Vzz_1e21_V_per_m2": -6.54, "asymmetry": 0.0, "isotope": "75As", "quadrupole_coupling_size_MHz": 49.2, "highest_NQR_line_MHz": 24.6}, "As3": {"Vzz_1e21_V_per_m2": -2.86, "asymmetry": 0.57, "isotope": "75As", "quadrupole_coupling_size_MHz": 21.5, "highest_NQR_line_MHz": 11.3}}}, "structure": {"cell": {"a": 4.447, "c": 9.885}, "sites": [["La", "2g", 0, 0.5, 0.2485], ["Ir", "1a", 0, 0, 0], ["Pt", "1b", 0.5, 0.5, 0], ["Pt", "2g", 0, 0.5, 0.619], ["As", "1c", 0.5, 0.5, 0.5], ["As", "1d", 0, 0, 0.5], ["As", "2g", 0, 0.5, 0.8707]], "relaxed_in": "r²SCAN", "starting_structure": "a calculated one from the Alexandria database"}, "ground_state": {"method": "r²SCAN", "program": "dft", "energy_above_hull_meV_per_atom": 135, "magnetic_order": "ferromagnetic", "kind_of_order_is_decided_in_this_method": false}, "notes_on_the_results": {"notes": ["In 10²¹ V/m², Vzz comes out as −3.61 (asymmetry 0.00) at Pt1 and −3.04 (asymmetry 0.64) at Pt2. That isn't given as a value, since it's what is left of large parts that cancel, on which our codes have disagreed.", "By Löwdin's projections in the DFT code, Ir's d orbitals hold 8.14 electrons, and dxy + dx²−y² − (dxz + dyz)/2 − dz² is −0.11, with z along the axis of Vzz. These counts move charge from anions to cations, so they compare only between sites with like neighbours, and to about 0.03 electron. A positive imbalance makes Vzz more positive, but uneven p orbitals, which aren't counted, often outweigh it.", "The gradient at Ir is less sure than the known error says.", "At La, As1, As2 and As3, a coarser mesh of k-points may change the gradient by up to a quarter, or by 0.04 × 10²¹ V/m² where it is small.", "The remaining notes are on the crystal's structure and ground state.", "The magnetic order is undecided, since the lowest states are too close to rank with confidence. DFT often gives a metal weak moments that the real one lacks, so this one's may not be real."]}, "run_times": {"this_property": ["r²SCAN single point with electric field gradients (10 atoms, 1,944 k-points, spin-polarised): 5.0 min on 16 vCPUs (Intel Xeon).", "r²SCAN single point with electric field gradients on a coarser k-mesh as a check (10 atoms, 968 k-points, spin-polarised): 4.8 min on 4 vCPUs (Intel Xeon).", "r²SCAN single point (10 atoms, 512 k-points, spin-polarised): 71 s on 16 vCPUs (Intel Xeon).", "Together these used 2.0 vCPU-hours."]}}